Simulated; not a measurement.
{"material": "amorphous Si₅₃B₄₇ oxide", "nominal_atomic_percent": {"B": 17.0, "O": 63.83, "Si": 19.17}, "how_its_cells_were_made": "The learned potential PET-MAD-S 1.6 cooled 6 melts of about 100 atoms (starting temperature 4400 to 4500 K) at 120 K/ps, with its pressure corrected to DFT's, to 45% of their starting temperature, and then to 300 K in a few ps. VASP, in r²SCAN+rVV10 without spin, then relaxed each glass's atoms and volume at 0 K. Springs kept the hot anions from pairing. So fast a quench leaves more disorder than a real glass has, and the composition may really crystallise or unmix.", "cell": "Number 2 of 6. One cell's values scatter about the glass's.", "atoms_in_the_cell": {"B": 18, "O": 65, "Si": 19}, "structure": {"method": "A learned potential's quench, last relaxed in r²SCAN+rVV10 by our DFT code.", "cubic_cell_side_angstrom": 11.306, "positions_angstrom": {"B": [[8.36, 10.95, 6.56], [8.65, 4.37, 0.86], [5.15, 9.18, 3.79], [0.55, 3.01, 11.08], [11.11, 4.24, 8.97], [5.06, 5.96, 0.04], [0.06, 9.83, 1.49], [0.18, 2.09, 2.05], [3.22, 5.69, 4.11], [5.58, 9.63, 10.83], [10.83, 1.86, 4.29], [3.99, 0.08, 3.94], [8.78, 10.69, 10.94], [0.95, 7.62, 9.51], [3.55, 4.21, 2.22], [7.58, 3.48, 3.03], [8.58, 2.01, 7.05], [10.68, 5.39, 2.02]], "O": [[5.93, 10.94, 10.56], [8.3, 4.27, 10.85], [10.45, 1.99, 2.96], [5.66, 1.07, 1.41], [2.68, 11.02, 4.01], [4.3, 1.37, 3.65], [4.35, 8.63, 2.84], [8.18, 0.97, 6.23], [6.61, 4.29, 8.82], [11.25, 2.91, 1.0], [10.8, 4.79, 3.25], [6.17, 8.47, 4.34], [6.43, 2.83, 3.34], [9.58, 5.29, 1.22], [9.01, 0.51, 10.22], [6.55, 2.3, 10.54], [9.52, 1.81, 8.04], [0.4, 10.35, 0.27], [2.94, 3.96, 6.68], [0.62, 10.26, 2.66], [5.13, 6.76, 1.16], [9.01, 10.61, 7.72], [7.97, 3.21, 6.87], [4.53, 9.31, 0.34], [4.07, 6.1, 7.81], [1.36, 1.44, 2.31], [9.62, 7.3, 7.47], [8.5, 7.53, 5.08], [10.07, 5.08, 8.66], [8.36, 9.4, 3.26], [4.12, 1.58, 10.55], [1.82, 6.63, 9.2], [2.91, 4.3, 9.28], [5.53, 4.33, 6.44], [3.72, 6.05, 5.31], [8.32, 4.04, 4.03], [0.4, 6.17, 1.56], [8.58, 10.68, 0.98], [0.65, 3.79, 7.99], [7.97, 8.08, 0.94], [10.95, 7.34, 9.75], [11.22, 11.15, 9.06], [7.84, 10.01, 5.75], [11.28, 3.93, 10.28], [8.38, 6.94, 9.79], [2.61, 7.61, 1.17], [2.34, 11.14, 9.98], [4.18, 6.38, 10.4], [10.38, 8.89, 1.6], [2.72, 4.94, 1.39], [4.98, 10.48, 4.18], [7.6, 5.8, 6.87], [9.89, 5.4, 5.62], [0.34, 0.82, 4.63], [1.37, 8.9, 9.54], [2.28, 6.45, 3.49], [7.93, 3.57, 1.71], [8.82, 9.49, 10.24], [2.58, 1.92, 8.38], [4.26, 3.17, 1.74], [1.57, 2.19, 10.79], [5.8, 4.83, 11.25], [6.33, 8.61, 10.28], [3.71, 4.54, 3.54], [10.47, 2.88, 5.11]], "Si": [[4.11, 5.09, 6.54], [0.94, 10.36, 10.05], [8.91, 6.51, 6.25], [7.87, 8.22, 10.62], [9.75, 6.64, 8.95], [2.68, 1.4, 9.92], [6.8, 3.89, 10.37], [3.26, 5.89, 9.19], [2.24, 3.46, 8.05], [7.71, 8.86, 4.64], [9.85, 4.27, 4.48], [6.94, 4.38, 7.25], [9.71, 0.35, 8.75], [5.57, 1.14, 11.1], [1.96, 6.3, 1.9], [8.81, 9.23, 1.74], [5.21, 2.12, 2.56], [1.28, 0.22, 3.41], [4.17, 8.08, 1.34]]}}, "density": {"method": "The volume that VASP's r²SCAN+rVV10 gave after the learned potential's quench.", "known_error": "It was 4% from the measured density (root mean square) in 45 oxide glasses and dense films.", "g_per_cm3": 2.03}, "thermal_conductivity": {"method": "Calculated by the harmonic theory of Allen and Feldman, in r²SCAN+rVV10 without spin, by our plane-wave PAW DFT code. That relaxed the cell's atoms again at its volume, to 0.003 eV/Å, and found its force constants by perturbation theory, at 500 eV and Γ. They were interpolated to 4×4×4 wavevectors, with the long-ranged forces of the Born charges. A mode's diffusivity sums its couplings to the others by the heat flux, and we gave that sum's delta function a Gaussian's standard deviation of 1.7 meV, which is four spacings of the lower half of the modes. The modes have Bose–Einstein statistics, and the structure is frozen at every temperature. Anharmonicity, the long free paths of sound waves, any electrons' heat and a film's interfaces are left out.", "known_error": "It usually reads low, and it failed its check on films. For about 55 bulk oxide glasses at room temperature, it gave a median 0.8 of the measured value, and 0.65 to 1.1 for eight in ten. About a quarter of those were measured as diffusivities, which we multiplied by our own heat capacities. For 19 oxide and nitride films the median was 0.8 too, but that range was 0.5 to 1.6, and it predicted the changes between one laboratory's films no better than assuming none. In–Zn and In–Ga–Zn oxides read 0.45 to 0.75, and no oxide of Hf or Zr could be checked. Other temperatures are nearly unchecked, and the cold values can be much lower still, as Si₃N₄'s was at 100 K.", "at_300_k_w_per_m_k": 0.684, "along_x_y_and_z_at_300_k_w_per_m_k": [0.705, 0.706, 0.641], "by_temperature_w_per_m_k": {"100 K": 0.346, "150 K": 0.47, "200 K": 0.56, "250 K": 0.629, "300 K": 0.684, "400 K": 0.764, "500 K": 0.82, "600 K": 0.859}}, "dielectric_response": {"method": "Perturbation theory in r²SCAN+rVV10 by our DFT code, on a shifted 2×2×2 mesh, with the ions' part from the harmonic modes at Γ. One soft mode can dominate that part in a cell.", "known_error": "These weren't themselves checked against measurements. In 356 oxide cells both constants were a median 2% above those of a method in VASP, whose static constant erred by about 25% against measured oxides. That one was 1.6 to 1.8 times too high for five of nine films with much La or Zr, and only 0.4 to 0.6 of the four highest measured constants, those of Nb₂O₅, SrTa₂O₆, LaLuO₃ and a bismuth borate.", "electronic_dielectric_constant": 2.11, "static_dielectric_constant": 3.48, "mean_born_charges_e": {"B": 2.19, "O": -1.55, "Si": 3.23}}, "run_times": ["r²SCAN+rVV10 relaxation, perturbation theory with a field and Allen–Feldman sums in our DFT code (102 atoms): 384 s on 16 vCPUs (AMD EPYC)."]}